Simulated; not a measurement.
{"formula": "MnAl5", "space_group": "P-62m", "property": "magnetic moments under pressure", "method": {"name": "r²SCAN, from cells of slightly less and more volume with the shape and atoms relaxed, at 0 K", "program": "dft", "known_error": "In our tests of r²SCAN on three strongly magnetic metals, the net moment's fall with pressure was within 12% of the measured one in two of them, but three times too small in YFe₂, and in 29 crystals whose d ln m/d ln V was 1 or more, another meta-GGA found no magnetic order in half, and typically differed by a factor of two in the rest."}, "notes": ["The remaining notes are on the crystal's structure and ground state.", "r²SCAN can give a metal moments that are too large, or that the real one lacks, and can choose the wrong order."], "caution": "The crystal's structure or ground state is in some doubt; see the notes after the results.", "structure": {"cell": {"a": 4.754, "c": 4.561}, "sites": [["Mn", "1a", 0, 0, 0], ["Al", "2c", "1/3", "2/3", 0], ["Al", "3g", 0.3209, 0, 0.5]], "relaxed_in": "r²SCAN", "starting_structure": "a calculated one from the Alexandria database"}, "values": {"log_moment_slope_with_log_volume": 2.21, "hydrostatic_bulk_modulus_GPa": 80.6}, "ground_state": {"method": "r²SCAN", "program": "dft", "energy_above_hull_meV_per_atom": 62, "magnetic_order": "antiferromagnetic"}, "notes_on_the_results": {"notes": ["With 2% less and more volume (steps of 0.02 in ln V), and the shape and atoms relaxed, in the same magnetic order, the pressure changes by +1.67 and −1.55 GPa, which is a bulk modulus of 80.6 GPa. Each 1% of volume changes a by 0.33% and c by 0.35%.", "The integral of the spin density's size, which is 0.61 μB per atom, changes by −4.65% when squeezed and by +4.18% when stretched, so d ln m/d ln V is 2.21.", "The remaining notes are on the crystal's structure and ground state.", "A non-collinear magnetic order, of which none was calculated, is likely to be lower.", "In its magnetic order, a distortion strains the crystal by up to 0.5% and shifts atoms by up to 0.01 Å, which is averaged out in the structure that is given."]}, "run_times": {"this_property": ["r²SCAN relaxation in a fixed cell, 6 runs (12 atoms, 540 k-points, spin-polarised): from 20 s (1 step) to 35 s (3 steps) on 16 vCPUs (AMD EPYC), summing to 3.0 min."]}}